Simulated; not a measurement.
{"formula": "InSnSe3", "space_group": "P-1", "property": "Mössbauer parameters", "of": {"nucleus": "119Sn"}, "method": {"name": "r²SCAN+rVV10", "program": "dft", "known_error": "In our tests its isomer shifts missed 27 measured ones by 0.12 mm/s on average, and its splittings were typically a quarter off, and too large for tin(II)."}, "notes": ["The parameters are for atoms at rest. Velocities are for the γ ray of 23.87 keV. The splitting has the sign of eQVzz, for the excited level's tabulated quadrupole moment Q of −132 mb (Stone, IAEA, INDC(NDS)-0833, 2021).", "The isomer shift is against CaSnO₃ or SnO₂, from the density at the nucleus by a straight line that is fitted to the measured shifts of 27 sites. How well it ranks similar crystals hasn't been tested.", "Spin–orbit coupling is left out, which can move the gradients at and beside In and Sn. In our tests it moved some heavy elements' by next to nothing, and Bi's in Bi₂Se₃ by over half."], "structure": {"cell": {"a": 6.112, "b": 6.904, "c": 7.627, "alpha": 106.95, "beta": 90.55, "gamma": 115.24}, "sites": [["In", "2i", 0.2579, 0.1628, 0.4046], ["Sn", "2i", 0.4007, 0.174, 0.9069], ["Se", "2i", 0.1736, 0.8483, 0.069], ["Se", "2i", 0.188, 0.8536, 0.5748], ["Se", "2i", 0.5093, 0.4976, 0.2616]], "relaxed_in": "r²SCAN+rVV10", "starting_structure": "a calculated one from the Alexandria database"}, "values": {"sites": {"Sn": {"isomer_shift_mm_per_s": 2.41, "quadrupole_splitting_mm_per_s": -0.51, "Vzz_1e21_V_per_m2": 5.74, "asymmetry": 0.69, "Vzz_axis": "at 24° to its shortest bond (to Se)"}}}, "ground_state": {"method": "r²SCAN+rVV10", "program": "dft", "energy_above_hull_meV_per_atom": 65, "magnetic_order": "none"}, "notes_on_the_results": {"notes": ["By Löwdin's projections, Sn's valence shell holds 1.52 s and 1.93 p electrons, of which the p orbital along the axis of Vzz holds 0.62 electrons, and the two across it 0.66 each on average. These counts move charge from anions to cations, so they compare only between sites with like neighbours, and to about 0.03 electron. In our tests an imbalance of under 0.2 electron followed the gradient poorly. In a few test crystals an s electron was worth about +3.6 mm/s of shift, and a p electron −0.4."]}, "run_times": {"this_property": ["r²SCAN+rVV10 single point with electric field gradients, 2 runs (10 atoms): 52 s (756 k-points) and 2.3 min (1,512 k-points) on 16 vCPUs (AMD EPYC).", "r²SCAN+rVV10 single point (10 atoms, 336 k-points): 38 s on 16 vCPUs (AMD EPYC).", "Together these used 60 vCPU-minutes."]}}